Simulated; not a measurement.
{"formula": "Sc5CuIn4", "space_group": "P4/mmm", "property": "optical response and colour of a metal", "method": {"name": "r²SCAN", "program": "dft", "known_error": "In our tests on 21 metals, its reflectance near 633 nm missed the measured one by 4 percentage points in the median, but by 19 to 28 in copper, TiN and AuAl₂, and in an earlier test by 38 in VN."}, "notes": ["The spectrum is that of independent particles, without local fields or spin–orbit coupling. The free electrons' damping isn't calculated, but taken as 0.1 eV. The transitions between bands are smeared by 0.1 eV, and their lifetimes, which would smooth peaks and dips, are left out.", "A reflectance is a flat surface's at normal incidence, and the colour is that of its mirror reflection in daylight. They and ε are means over polarisations. The film is free-standing and has that mean ε, and the sunlight is AM1.5G. The sphere is far smaller than the wavelength, and a value for a range is a mean over photon energy.", "These are the figures of the magnetic order that is given, and can change much with that order. The plasma energy and colour can be far off if the moments are false.", "The lowest plasmon is taken as the first energy at which ε₁ rises through zero with an ε₂ under 2, or under 5 if that zero is sharp. The strongest peak of energy loss can lie far higher. Over 8 eV ε₁ often grazes zero, so the plasmon can be many eV wide, and another zero could have counted. Its energy hasn't been tested against measurement.", "The remaining notes are on the crystal's structure and ground state.", "r²SCAN can give a metal moments that are too large, or that the real one lacks, and can choose the wrong order."], "caution": "The crystal's structure or ground state is in some doubt; see the notes after the results.", "values": {"unscreened_plasma_energy_of_free_electrons_eV": 3.53, "least_unscreened_plasma_energy_over_polarisations_eV": 2.61, "polarisation_of_plasmon_and_onset": "across c", "lowest_plasmon_eV": 12.91, "interband_onset_eV": null, "reflectance_percent": {"450 nm": 51, "550 nm": 49, "633 nm": 47, "650 nm": 47}, "permittivity_at_633_nm": {"ε1": 3.5, "ε2": 16}, "interband_ε2": {"0.5 eV": 46, "0.75 eV": 31, "1 eV": 25, "1.25 eV": 21, "1.5 eV": 17, "2 eV": 16, "3 eV": 12, "5 eV": 11}, "colour_CIELAB": {"L*": 75, "a*": -1, "b*": -2, "C*": 2}, "sunlight_absorbed_by_an_opaque_piece_percent": 47, "daylight_through_a_10_nm_film_percent": 26, "width_of_hyperbolic_range_eV": 0.0, "absorption_of_a_small_sphere_in_water_um2_per_um3": {"400 to 700 nm": 16, "700 to 1350 nm": 6.9}, "mean_interband_ε2_from_800_to_2500_nm": 26}, "structure": {"cell": {"a": 3.255, "c": 20.084}, "sites": [["Sc", "1a", 0, 0, 0], ["Sc", "2g", 0, 0, 0.2126], ["Sc", "2g", 0, 0, 0.4218], ["Cu", "1d", 0.5, 0.5, 0.5], ["In", "2h", 0.5, 0.5, 0.1064], ["In", "2h", 0.5, 0.5, 0.3176]], "relaxed_in": "r²SCAN", "starting_structure": "a calculated one from the Alexandria database"}, "ground_state": {"method": "r²SCAN", "program": "dft", "energy_above_hull_meV_per_atom": 17, "magnetic_order": "ferrimagnetic", "kind_of_order_is_decided_in_this_method": false}, "notes_on_the_results": {"notes": ["The free electrons' plasma energy is 3.53 eV (3.9 across c and 2.6 along c). The plasmon is given for light polarised across c, where the crystal conducts best. That polarisation's ε₁ first rises through zero at 0.98 eV, but with an ε₂ of 25 that is too damped to count as a plasmon. The lowest zero that is sharp, or has little loss, is the plasmon at 12.91 eV.", "Up to 8 eV, the mean ε₂ of the transitions between bands has a local peak of 12 at 4.6 eV. For light polarised across c, the ε₂ of the transitions between bands is already over 1 at 0.3 eV, the lowest energy that is looked at, so no onset is given. A clear window, in which it stays under 1 just above the plasmon, is looked for only where the plasmon lies under 5 eV.", "The absorption of a small sphere of it in water has no strong, clear peak between 0.5 and 5 eV, but rises to 45 μm² per μm³ by 5 eV. The sphere's plasmon needs ε₁ near −3.5 and a small ε₂.", "From 4.46 eV to 5.25 eV, ε₁ is negative for one polarisation and positive for another, and that is the widest of several such stretches. But to count as hyperbolic it has to be larger in size than ε₂ in both, and no such range is 0.05 eV wide. Within that stretch it comes nearest at 4.64 eV, where ε is −2.2 + 14i across c and 1.5 + 9.6i along c.", "The remaining notes are on the crystal's structure and ground state.", "The magnetic order is undecided, since the lowest states are too close to rank with confidence."]}, "run_times": {"this_property": ["r²SCAN single point with independent-particle optics (10 atoms, 484 k-points, 242-point k-mesh for the optics, 151 bands, k·p interpolation between the k-points, spin-polarised): 56 s on 16 vCPUs (AMD EPYC)."]}}